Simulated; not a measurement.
{"material": "anatase TiO₂, as a (100) film at +0.5% biaxial strain", "wanted": "its permittivity, soft modes and gap, as a capacitor's dielectric", "series": ["anatase TiO₂, as a (hkl) film at +0.5% biaxial strain: the film's plane changes", "anatase TiO₂, as a (100) film under biaxial strain: the strain changes"], "method": "Plane-wave PAW DFT in VASP 6.6.1 (a patched build, r10), at 0 K and without spin, in a neutral periodic cell, Ti₈O₁₆. It has a cutoff of 600 eV, mostly the GW potentials, a correction for Pulay stress, and 8 k-points, moved a quarter of a step off Γ. The learned potential PET-MAD searched for distortions from 33 shaken starts, and PBEsol relaxed its lowest minimum. Each functional relaxed the atoms and the lattice itself, and went on downhill wherever a vibration at Γ was unstable, alone or with a strain, whose stiffness was taken from the learned potential. So only distortions with this cell's period were tried. The film is a bulk cell with no surfaces, which can stretch and shear out of its plane. Its strain is counted from the stress-free cell's lattice in the same functional, made tetragonal at its own volume, and is positive in tension. Force constants are by central differences: along all 69 directions in PBEsol, and along the soft and polar ones (15 in r²SCAN+rVV10 and 15 in the LDA) in the others, with PBEsol's between the rest. Optical permittivities and Born charges are by perturbation theory, which VASP doesn't have for meta-GGAs. So each permittivity that is labelled r²SCAN+rVV10 has that functional's structure and forces, but PBEsol's optical part and Born charges on that structure. For fields of 1 MV/cm, the atoms are relaxed at fixed strain under the field's forces on their zero-field Born charges, with the symmetry that the field leaves. Gaps are on a finer mesh through Γ. A hybrid's is for the r²SCAN+rVV10 structure, as PBEsol's gap there plus the hybrid's change from it on a coarse mesh. The dielectric-dependent hybrid is PBE0 with its share of exact exchange set to 1 over PBEsol's mean optical permittivity there.", "definitions": "Permittivities are relative and at fixed strain, for one domain with classical ions at 0 K, and have no part from moving walls, hopping defects or carriers. a, b and c are the conventional axes of the ideal anatase structure, as this cell deforms them. Where it shears them, values along a, b and c are along the three perpendicular directions that lie nearest to them. A mean is a third of the trace. A numerical range is for every force constant being 0.1 eV/Å² stiffer or softer, and a permittivity is given as over a value where a direction that carries a dipole is too flat to resolve. The permittivity between two fields is the change in electric displacement over the change in field, each applied to the relaxed cell. An axis's soft mode is the lowest transverse vibration that gives at least a tenth of the ions' permittivity along it, or else the one that gives most. Where several give about a tenth, a slight change in the forces can change which that is. Even with no strain, a film's plane can split equal vibrations, and so their share. A negative frequency is an imaginary one. A polar distortion is one that allows a polarisation which the ions on their ideal sites wouldn't, and may be only a dopant's off-centring. Shifts are from the nearest ideal sites, less the anions' mean shift. Their polarisation has no part from the electrons, and includes that of the atoms that move around a dopant or vacancy, which isn't ferroelectricity. Space groups hold within 0.012 Å, and coordinations are Hoppe's effective ones. A cell's framework is the bonds of the cations on Ti's sites, up to 1.3 times each one's mean length. The cell counts as its phase while it keeps most of the ideal framework's bonds, gains few others, and keeps roughly its shape, so it may be tilted, distorted, or rebuilt around a dopant.", "known_errors": ["Against measurements, where the first method is judged by marks that were set beforehand. In these checks alone, a cell with any polar distortion counts as having a 1/ε of 0, since none of the measured crystals is ferroelectric.", "1/ε of rutile, anatase, SnO₂ and GeO₂ at room temperature, in r²SCAN+rVV10, PBEsol and the LDA: 7 values are off by a mean 27%, 31% and 21%, or with signs −23%, −31% and −19% (mark 20%). That misses.", "1/ε of rutile, titanates and BaZrO₃ under 50 K, in r²SCAN+rVV10, PBEsol and the LDA: 6 values are off by a mean 32%, 49% and 31%, or with signs −27%, −49% and −2.7% (mark 20%). That misses.", "1/ε between undoped oxides or their axes, in r²SCAN+rVV10, PBEsol and the LDA: 20 changes are off by 23%, 24% and 26% of their mean size (mark 50%); the sign is right in 20, 20 and 20 of 20 (mark 80%). That passes. Scored again afterwards, with each polar cell's own permittivity: 20 changes are off by 24%, 26% and 26% of their mean size; the sign is right in 20, 19 and 20 of 20.", "Anatase's soft mode under strain, with no measurement on strained rutile, in r²SCAN+rVV10, PBEsol and the LDA: 3 changes are off by 113%, 121% and 62% of their mean size (mark 50%); the sign is right in 3, 3 and 3 of 3 (mark 100%). That misses.", "SrTiO₃'s permittivity between ±1 MV/cm at room temperature, from a fit that is probably extrapolated, and which of two directions in rutile a field lowers more, in r²SCAN+rVV10, PBEsol and the LDA: 1 value is off by 39%, 54% and 17%, or with signs 39%, 54% and 17% (mark 30%); the sign is right in 1, 1 and 1 of 1 (mark 100%). That misses.", "Undoped oxides' soft modes at room temperature, in r²SCAN+rVV10, PBEsol and the LDA: 11 values are off by a mean 17%, 27% and 15%, or with signs −14%, −27% and −9% (mark 15%). That misses.", "Lattice constants from rutile to RuO₂, IrO₂ and SnO₂, in r²SCAN+rVV10, PBEsol and the LDA: 6 changes are off by 10%, 17% and 16% of their mean size (mark 20%); the sign is right in 6, 6 and 6 of 6 (mark 100%). That passes.", "Undoped oxides' lattice constants at room temperature, in r²SCAN+rVV10, PBEsol and the LDA: 12 values are off by a mean 0.2%, 0.3% and 1.2%, or with signs −0.2%, −0.3% and −1.2% (mark 0.5%). That passes.", "Undoped oxides' optical permittivity, which for the first method is PBEsol's on its structure, in r²SCAN+rVV10, PBEsol and the LDA: 7 values are off by a mean 15%, 16% and 15%, or with signs 15%, 16% and 15% (mark 10%). That misses.", "Undoped oxides' gaps, mostly optical ones, in HSE06, the dielectric-dependent hybrid, r²SCAN+rVV10, PBEsol and the LDA: 18 values are off by a mean 8%, 6%, 29%, 42% and 40%, or with signs −2.6%, 3.0%, −29%, −42% and −40% (mark 10%); 11 changes are off by 38%, 20%, 38%, 48% and 43% of their mean size (mark 50%); the sign is right in 10, 11, 10, 9 and 10 of 11 (mark 80%). That passes.", "A ferroelectric cell's permittivity is that of one frozen domain. So a dopant or strain that makes it more polar can lower it here, and yet raise it at room temperature, by bringing the Curie point nearer. No such permittivity has a check against measurements.", "A finer k-mesh moved a soft mode's force constant by up to 0.1 eV/Å² in rutile, anatase and SrTiO₃, which is about 3% of a permittivity of 100, and 30% of one of 1,000. Equivalent axes can differ by as much. Four cases were repeated whole on finer meshes, which moved their gaps by under 1%.", "In the first 63 repeats in Quantum ESPRESSO, with other potentials, PBEsol's 1/ε differed by a median 3%. Soft crystals differed more: KTaO₃'s permittivity was about 330 here and 2,500 there, and BaO's 109 and 75.", "The learned potential slightly favours polar forms. Of the first 135 cells that were searched again from another seed, two ended lower, by 1 and 4 meV per formula unit. "], "static_permittivity_normal_to_the_film": {"r²SCAN+rVV10": 55.1, "PBEsol": 59.7, "LDA": 50.5}, "static_permittivity_along_a_b_c": {"r²SCAN+rVV10": [55.1, 63.5, 28.1], "PBEsol": [59.7, 70.1, 30.0], "LDA": [50.5, 58.2, 27.8]}, "mean_static_permittivity": {"r²SCAN+rVV10": 48.9, "PBEsol": 53.3, "LDA": 45.5}, "optical_permittivity_along_a_b_c": {"PBEsol on the r²SCAN+rVV10 structure": [6.93, 6.82, 6.29], "PBEsol": [6.92, 6.8, 6.28], "LDA": [6.95, 6.84, 6.29]}, "normal to the film": {"static_permittivity's_numerical_range": {"r²SCAN+rVV10": [54.5, 55.8], "PBEsol": [58.9, 60.5], "LDA": [50.0, 51.1]}, "permittivity_between_fields_of_±1_MV_per_cm": {"r²SCAN+rVV10": 54.8, "PBEsol": 59.4, "LDA": 50.4}, "polarisation_gained_in_each_field_uC_per_cm2": {"r²SCAN+rVV10": [4.77, 4.77], "PBEsol": [5.17, 5.17], "LDA": [4.38, 4.38]}, "energy_stored_in_each_field_J_per_cm3": {"r²SCAN+rVV10": [2.38, 2.38], "PBEsol": [2.57, 2.57], "LDA": [2.17, 2.17]}}, "soft_mode_along_a_b_c_per_cm": {"r²SCAN+rVV10": [249, 227, 336], "PBEsol": [235, 214, 322], "LDA": [250, 229, 342]}, "its_share_of_the_ions'_permittivity": {"r²SCAN+rVV10": [0.8, 0.85, 1.0], "PBEsol": [0.8, 0.86, 1.0], "LDA": [0.73, 0.79, 1.0]}, "the_cell's_lowest_and_highest_optical_vibration_per_cm": {"PBEsol": [66, 802]}, "gap_eV": {"r²SCAN+rVV10": 2.56, "PBEsol": 2.15, "LDA": 2.12, "HSE06": 3.7, "dielectric-dependent hybrid": 3.51}, "dielectric-dependent_hybrid's_share_of_exact_exchange": 0.15, "space_group": {"r²SCAN+rVV10": "Imma", "PBEsol": "Imma", "LDA": "Imma"}, "a_b_c_A": {"r²SCAN+rVV10": [3.759, 3.794, 9.576], "PBEsol": [3.754, 3.789, 9.6], "LDA": [3.727, 3.761, 9.509]}, "angles_deg": {"r²SCAN+rVV10": [90.0, 90.0, 90.0], "PBEsol": [90.0, 90.0, 90.0], "LDA": [90.0, 90.0, 90.0]}, "volume_per_formula_unit_A3": {"r²SCAN+rVV10": 34.14, "PBEsol": 34.13, "LDA": 33.32}, "mean_polar_shift_of_Ti_along_a_b_c_A": {"r²SCAN+rVV10": [0.0, 0.0, 0.0], "PBEsol": [0.0, 0.0, 0.0], "LDA": [0.0, 0.0, 0.0]}, "as_a_film": {"normal_along_a_b_c": [1.0, 0.0, 0.0], "mean_stress_in_the_plane_GPa": {"r²SCAN+rVV10": 1.5, "PBEsol": 1.4, "LDA": 1.6}, "energy_over_the_stress-free_cell_meV_per_formula_unit": {"r²SCAN+rVV10": 1.7, "PBEsol": 1.6, "LDA": 1.7}}, "what_explains_them_in_r²SCAN+rVV10": {"by_element": {"Ti": {"mean_bond_A": 1.948, "shortest_bond_A": 1.925, "coordination": 6.0, "largest_shift_A": 0.01, "mean_PBEsol_born_charge_along_a_b_c_e": [6.61, 6.49, 5.73]}, "O": {"largest_shift_A": 0.01, "mean_PBEsol_born_charge_along_a_b_c_e": [-3.31, -3.24, -2.87]}}, "framework's_bonds": {"ideal": 48, "lost": 0, "new": 0}, "valence_edge": {"over_the_mean_potential_at_the_oxygen_cores_eV": 122.27, "elements'_shares": {"O": 0.97}}, "conduction_edge": {"over_the_mean_potential_at_the_oxygen_cores_eV": 124.83, "elements'_shares": {"Ti": 0.98}}}, "changes": {"from": "anatase TiO₂, as a (100) film at 0% biaxial strain", "1000 over the static permittivity normal to the film": {"r²SCAN+rVV10": 0.7, "PBEsol": 0.9, "LDA": 1.0, "methods_agree_on_the_sign": "yes"}, "1000 over the mean static permittivity": {"r²SCAN+rVV10": -0.6, "PBEsol": -0.5, "LDA": -0.4, "methods_agree_on_the_sign": "too close to tell"}, "the permittivity between fields of ±1 MV/cm normal to the film": {"r²SCAN+rVV10": -2.6, "PBEsol": -3.4, "LDA": -2.6, "methods_agree_on_the_sign": "yes"}, "the gap, in eV": {"r²SCAN+rVV10": 0.01, "PBEsol": 0.01, "LDA": 0.01, "HSE06": 0.01, "dielectric-dependent hybrid": 0.01, "methods_agree_on_the_sign": "too close to tell"}}, "r²SCAN+rVV10_structure": {"cell_A": [[3.759, 3.794, 0.0], [3.759, -3.794, 0.0], [0.0, 0.0, -9.576]], "fractional_positions": {"Ti": "0.0000 0.5000 0.4991; 0.5000 0.0000 0.4991; 0.2500 0.2500 0.2509; 0.0000 0.0000 0.9991; 0.2500 0.7500 0.7509; 0.7500 0.2500 0.7509; 0.7500 0.7500 0.2509; 0.5000 0.5000 0.9991", "O": "0.0000 0.5000 0.2926; 0.0000 0.5000 0.7075; 0.0000 0.0000 0.7926; 0.5000 0.0000 0.2926; 0.2500 0.2500 0.0425; 0.2500 0.2500 0.4574; 0.5000 0.0000 0.7075; 0.0000 0.0000 0.2075; 0.2500 0.7500 0.5425; 0.2500 0.7500 0.9574; 0.5000 0.5000 0.7926; 0.7500 0.2500 0.5425; 0.7500 0.7500 0.0425; 0.7500 0.7500 0.4574; 0.7500 0.2500 0.9574; 0.5000 0.5000 0.2075"}}, "run_times": ["a search with the learned potential PET-MAD, 2 runs (24 atoms): 60 to 73 s each on 16 vCPUs (AMD EPYC).", "PBEsol relaxation in VASP, 4 runs (24 atoms): 89 to 194 s each on 16 vCPUs (AMD EPYC, Intel Xeon).", "PBEsol forces on displaced atoms in VASP, 2 runs (24 atoms): 558 to 804 s each on 16 vCPUs (AMD EPYC).", "r²SCAN+rVV10 relaxation in VASP, 2 runs (24 atoms): 640 to 685 s each on 16 vCPUs (Intel Xeon).", "PBEsol permittivity and Born charges by perturbation theory in VASP, 3 runs (24 atoms): 588 to 895 s each on 16 vCPUs (AMD EPYC).", "r²SCAN+rVV10 forces on displaced atoms in VASP, 3 runs (24 atoms): 665 to 898 s each on 16 vCPUs (AMD EPYC).", "r²SCAN+rVV10 relaxation under constant forces in VASP (24 atoms): 683 s on 16 vCPUs (Intel Xeon).", "r²SCAN+rVV10 levels on a fine mesh in VASP (24 atoms): 647 s on 16 vCPUs (AMD EPYC).", "PBEsol relaxation under constant forces in VASP (24 atoms): 136 s on 16 vCPUs (Intel Xeon).", "PBEsol levels on a fine mesh in VASP, 3 runs (24 atoms): 258 to 306 s each on 16 vCPUs (AMD EPYC).", "LDA relaxation in VASP, 2 runs (24 atoms): 190 to 243 s each on 16 vCPUs (AMD EPYC, Intel Xeon).", "LDA forces on displaced atoms in VASP, 2 runs (24 atoms): 249 to 302 s each on 16 vCPUs (AMD EPYC, Intel Xeon).", "LDA permittivity and Born charges by perturbation theory in VASP (24 atoms): 368 s on 16 vCPUs (Intel Xeon).", "LDA relaxation under constant forces in VASP (24 atoms): 129 s on 16 vCPUs (AMD EPYC).", "LDA levels on a fine mesh in VASP (24 atoms): 138 s on 16 vCPUs (Intel Xeon).", "HSE06 single point in VASP, 2 runs (24 atoms): 485 to 620 s each on 32 vCPUs (AMD EPYC).", "dielectric-dependent hybrid single point in VASP (24 atoms): 451 s on 32 vCPUs (Intel Xeon)."]}